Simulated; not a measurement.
{"material": "amorphous SiO₂/largely crystalline HfO₂ with an oxide layer of 75% Li and 25% Ga", "family": "dipole layers between amorphous silica and largely crystalline hafnia", "design": {"dopant": "Li", "codopant": "Ga", "share": 25}, "added_cations_1e14_per_cm2": {"Ga": 1.81, "Li": 5.44}, "method": "Learned potentials made this structure. NEP89 quenched the two films, and PET-MAD relaxed them, and then, with every mass set to 25 u, melted the middle of the stack at 5000 K, held it at 3200 K for 4.5 ps, cooled it to 1400 K in 9 ps and then to 100 K, and relaxed it. r²SCAN at 500 eV (PAW, Γ point, dipole correction) then relaxed it for up to 12 steps, towards 0.12 eV/Å. Atoms tagged 0 stayed where the potentials put them, and those tagged 2 moved as one body. The undoped stacks' and crystalline oxides' values were calculated beforehand in the DFT code, with the same PAW files. A threshold shift is the vacuum step of a blank, which is the same stack with a layer of HfO₂, less this stack's.", "check_against_measurements": "This method missed its check: for six elements, differences between mean shifts were 0.32 V off, where 0.25 was allowed and predicting no change gives 0.44. That supports a large change's direction, and not its size. The other quantities are unchecked. No measured shift was compared for Ga. No measured shift was compared for Li.", "limits": "There is no silicon channel, gate metal or fixed charge, and the layer was put at the interface by hand. The potentials have no explicit long-range electrostatics. PET-MAD's energies favour large dipoles more than r²SCAN's do, so it probably exaggerates differences between layers. The slab's free faces can set its gap. The melt's height is fixed by an assumed volume for each oxide, which the added thickness mostly repeats.", "note": "This is one small glass. Its step scatters from glass to glass by 0.6 to 1.2 V, depending on the layer, so only the mean of many is a prediction. A state's shares are as the DFT code divides it among the atoms, and another division would give other shares.", "zero_of_the_shifts": "The blank only adds HfO₂ to HfO₂, which should shift nothing, yet its vacuum step lies 0.26 ± 0.05 V from that of the stack with no layer, for an unknown cause. So the zero of these shifts is unsure by about that much, and those from the blank were mostly more negative than the measured ones.", "threshold_shift_of_all_cells_V": {"mean": -0.715, "standard_error": 0.075, "cells": 126, "mean_from_the_stack_with_no_layer": -0.449}, "r2SCAN": {"vacuum_step_hafnia_less_silica_eV": -1.051, "slab_gap_eV": 4.549, "highest_filled_state_shares": {"O": 0.95, "Si": 0.0, "Hf": 0.04, "Li": 0.0, "Ga": 0.0}, "lowest_empty_state_shares": {"O": 0.41, "Si": 0.0, "Hf": 0.58, "Li": 0.0, "Ga": 0.0}, "threshold_shift_V": -0.244, "largest_force_left_eV_per_angstrom": 0.093, "dopants": {"Ga": {"effective_coordination_number": 3.94, "oxygen_bond_angstrom": 1.849, "share_of_its_oxygens_on_Si": 0.38, "share_of_its_oxygens_on_Hf": 0.62}, "Li": {"effective_coordination_number": 3.37, "oxygen_bond_angstrom": 2.031, "share_of_its_oxygens_on_Si": 0.5, "share_of_its_oxygens_on_Hf": 0.6}}, "Si_O_Si_bridges": 45, "oxygens_on_one_Si": 7, "O_O_bonds": 0}, "structure_from_the_learned_potentials": {"cell_angstrom": [10.5, 10.5, 28.0], "elements": "O O Si O O O O Si O O O Si O O O Si O Si Si O O O O O O O Si O Si Si O O O Si O O Si O Si O Si O O O O Si O O Si O Si O O O O Si O O Si O O Si Si O O Si Si O Si Si O O O O Hf O O O O O O O O O Hf Hf O Hf Hf O O Hf O Hf O O O Hf O Hf Hf O O O O O O Hf Hf O O O Hf Hf O O Hf O Hf O O Hf O O O Hf O O O O Hf Hf O Hf O O O Hf O O O O Hf Hf Li O Li O O Li Li Li O Ga O Li Ga O", "tags": "10001001100001100100101100100110101011111001100111110011100001001111001122121112221222121112211211212121222122111212121122221221111222112111212111111111111111", "positions_angstrom": [[6.193, 8.526, 10.128], [10.329, 9.98, 5.71], [3.38, 1.358, 6.413], [6.757, 5.049, 8.607], [0.833, 9.189, 10.057], [6.169, 8.656, 5.91], [4.841, 9.188, 8.092], [2.106, 9.5, 11.002], [6.087, 4.73, 13.866], [3.032, 5.545, 5.485], [8.821, 7.913, 5.786], [7.364, 7.682, 6.453], [7.902, 3.769, 6.638], [8.511, 8.044, 10.897], [1.866, 2.758, 9.759], [0.332, 0.782, 6.528], [10.494, 8.426, 7.818], [3.422, 2.547, 9.374], [10.331, 9.633, 8.907], [9.469, 2.91, 8.634], [10.012, 3.987, 11.347], [4.723, 3.605, 9.234], [6.014, 7.082, 12.723], [6.684, 2.72, 10.49], [10.488, 4.592, 6.93], [1.016, 7.548, 5.519], [0.203, 3.288, 9.952], [3.54, 8.05, 6.147], [9.413, 3.357, 7.073], [6.652, 5.587, 12.599], [1.248, 4.218, 16.752], [0.295, 0.471, 8.132], [10.276, 1.776, 10.587], [10.304, 8.426, 6.188], [3.578, 9.515, 10.346], [1.853, 0.997, 6.092], [8.769, 9.036, 12.197], [0.279, 1.588, 13.406], [0.806, 7.605, 12.772], [0.237, 6.384, 11.907], [0.042, 0.983, 11.972], [9.912, 2.078, 6.206], [6.963, 6.157, 6.15], [6.137, 5.12, 11.134], [0.691, 4.784, 9.351], [3.625, 4.202, 6.251], [1.872, 6.428, 7.65], [10.046, 8.575, 13.064], [7.707, 8.495, 9.526], [5.811, 0.43, 9.987], [6.108, 4.156, 9.843], [9.213, 0.028, 11.784], [3.558, 1.579, 8.02], [3.666, 2.724, 5.561], [1.4, 7.307, 14.199], [5.035, 9.55, 9.637], [1.615, 0.345, 11.742], [4.324, 0.111, 5.946], [2.386, 6.914, 6.166], [5.187, 4.408, 6.618], [7.48, 7.823, 8.053], [6.239, 8.324, 13.752], [4.714, 9.126, 6.491], [2.556, 3.998, 7.474], [7.493, 9.163, 13.154], [9.902, 5.104, 12.491], [5.56, 1.614, 11.09], [2.116, 8.283, 12.06], [6.7, 4.818, 6.995], [1.29, 4.928, 7.886], [8.295, 5.512, 12.771], [8.699, 9.808, 9.181], [6.565, 5.389, 22.451], [1.315, 8.143, 20.69], [3.023, 2.294, 15.978], [1.306, 5.415, 20.499], [1.096, 1.67, 16.431], [8.424, 9.48, 16.898], [8.375, 1.792, 16.768], [4.819, 8.145, 20.679], [4.817, 0.17, 20.494], [6.565, 0.139, 22.446], [8.501, 6.951, 16.818], [3.062, 5.39, 22.445], [10.067, 9.263, 20.988], [8.313, 1.426, 22.083], [3.037, 3.886, 14.718], [8.314, 6.675, 22.081], [1.382, 0.308, 18.237], [0.09, 4.83, 13.951], [10.153, 1.51, 18.554], [4.815, 1.428, 22.077], [4.813, 2.893, 20.688], [4.785, 0.081, 18.368], [6.614, 4.142, 18.781], [10.064, 7.828, 22.515], [8.304, 4.286, 16.73], [8.342, 0.384, 18.354], [6.562, 7.83, 22.502], [4.68, 5.412, 18.406], [4.814, 6.68, 22.072], [0.982, 6.716, 16.665], [6.562, 2.58, 22.512], [3.285, 1.367, 17.796], [1.31, 2.89, 20.688], [10.062, 5.386, 22.451], [8.321, 8.14, 20.69], [10.125, 8.157, 17.312], [10.06, 4.01, 20.981], [10.061, 2.578, 22.508], [6.385, 6.661, 18.23], [10.016, 4.207, 18.768], [8.326, 5.59, 18.35], [3.061, 4.011, 20.981], [10.076, 9.514, 18.87], [3.068, 7.829, 22.502], [1.641, 5.53, 15.12], [10.068, 0.137, 22.46], [10.063, 2.947, 17.152], [3.17, 6.653, 18.16], [3.062, 2.579, 22.508], [3.068, 9.262, 20.977], [8.32, 0.164, 20.503], [4.816, 5.415, 20.495], [10.114, 6.744, 18.772], [1.313, 1.426, 22.08], [3.069, 0.138, 22.444], [5.729, 1.331, 12.649], [6.611, 7.619, 15.154], [6.678, 9.48, 18.856], [6.636, 2.915, 17.016], [6.565, 4.011, 20.982], [8.311, 2.886, 20.688], [1.312, 6.677, 22.079], [3.05, 4.231, 18.888], [1.138, 9.476, 16.802], [8.312, 5.414, 20.499], [1.402, 5.572, 18.368], [4.952, 9.235, 16.926], [6.403, 1.435, 18.328], [1.31, 0.168, 20.499], [3.013, 9.577, 18.883], [6.571, 9.262, 20.977], [6.742, 8.268, 17.072], [3.05, 8.333, 17.312], [5.081, 4.356, 16.642], [0.729, 0.541, 14.917], [3.561, 6.386, 15.051], [4.975, 9.332, 13.915], [8.517, 1.547, 9.776], [2.251, 1.748, 12.954], [7.983, 5.882, 15.3], [5.273, 1.83, 15.705], [4.932, 0.694, 14.188], [3.973, 1.933, 10.823], [3.301, 8.006, 14.101], [4.617, 4.947, 14.907], [3.097, 1.008, 14.484]]}, "structure_after_r2SCAN": {"cell_angstrom": [10.5, 10.5, 28.0], "elements": "O O Si O O O O Si O O O Si O O O Si O Si Si O O O O O O O Si O Si Si O O O Si O O Si O Si O Si O O O O Si O O Si O Si O O O O Si O O Si O O Si Si O O Si Si O Si Si O O O O Hf O O O O O O O O O Hf Hf O Hf Hf O O Hf O Hf O O O Hf O Hf Hf O O O O O O Hf Hf O O O Hf Hf O O Hf O Hf O O Hf O O O Hf O O O O Hf Hf O Hf O O O Hf O O O O Hf Hf Li O Li O O Li Li Li O Ga O Li Ga O", "tags": "10001001100001100100101100100110101011111001100111110011100001001111001122121112221222121112211211212121222122111212121122221221111222112111212111111111111111", "positions_angstrom": [[6.265, 8.466, 10.156], [10.329, 9.98, 5.71], [3.38, 1.358, 6.413], [6.757, 5.049, 8.607], [0.907, 9.186, 9.993], [6.169, 8.656, 5.91], [4.841, 9.188, 8.092], [2.174, 9.403, 10.968], [6.308, 4.401, 13.758], [3.032, 5.545, 5.485], [8.821, 7.913, 5.786], [7.364, 7.682, 6.453], [7.902, 3.769, 6.638], [8.665, 7.932, 10.826], [1.913, 2.7, 9.793], [0.332, 0.782, 6.528], [10.494, 8.426, 7.818], [3.461, 2.512, 9.382], [10.331, 9.633, 8.907], [9.469, 2.91, 8.634], [9.989, 3.798, 11.271], [4.723, 3.605, 9.234], [6.092, 6.848, 12.61], [6.748, 2.606, 10.354], [10.488, 4.592, 6.93], [1.016, 7.548, 5.519], [0.241, 3.174, 9.908], [3.54, 8.05, 6.147], [9.413, 3.357, 7.073], [6.778, 5.38, 12.558], [1.686, 3.453, 16.46], [0.295, 0.471, 8.132], [10.345, 1.613, 10.54], [10.304, 8.426, 6.188], [3.668, 9.405, 10.374], [1.853, 0.997, 6.092], [8.98, 8.818, 12.2], [0.518, 1.594, 13.354], [0.972, 7.301, 12.707], [0.405, 6.114, 11.79], [0.241, 0.907, 11.956], [9.912, 2.078, 6.206], [6.963, 6.157, 6.15], [6.213, 4.941, 11.117], [0.723, 4.698, 9.345], [3.625, 4.202, 6.251], [1.872, 6.428, 7.65], [10.149, 8.155, 13.111], [7.77, 8.448, 9.538], [5.857, 0.362, 9.862], [6.152, 4.069, 9.793], [9.54, -0.205, 11.922], [3.558, 1.579, 8.02], [3.666, 2.724, 5.561], [1.741, 6.81, 14.0], [5.096, 9.46, 9.634], [1.791, 0.26, 11.739], [4.324, 0.111, 5.946], [2.386, 6.914, 6.166], [5.187, 4.408, 6.618], [7.48, 7.823, 8.053], [6.42, 8.071, 13.616], [4.714, 9.126, 6.491], [2.556, 3.998, 7.474], [7.621, 8.989, 13.029], [9.974, 4.922, 12.392], [5.64, 1.505, 10.993], [2.136, 8.153, 11.974], [6.7, 4.818, 6.995], [1.29, 4.928, 7.886], [8.414, 5.387, 12.678], [8.713, 9.807, 9.225], [6.878, 4.572, 22.217], [1.628, 7.326, 20.456], [3.275, 1.894, 15.984], [1.62, 4.598, 20.265], [1.427, 0.947, 16.294], [8.747, 8.73, 16.705], [8.67, 1.035, 16.572], [5.132, 7.327, 20.445], [5.131, -0.648, 20.26], [6.879, -0.679, 22.212], [8.796, 6.184, 16.564], [3.376, 4.573, 22.211], [10.381, 8.445, 20.754], [8.627, 0.608, 21.849], [3.267, 3.376, 14.358], [8.627, 5.857, 21.847], [1.71, -0.476, 18.004], [0.09, 4.585, 13.872], [10.447, 0.726, 18.344], [5.128, 0.61, 21.843], [5.127, 2.076, 20.454], [5.082, -0.688, 18.143], [6.904, 3.363, 18.535], [10.378, 7.01, 22.281], [8.626, 3.521, 16.482], [8.643, -0.382, 18.144], [6.876, 7.013, 22.268], [4.957, 4.678, 18.203], [5.128, 5.862, 21.838], [1.237, 5.935, 16.473], [6.876, 1.762, 22.278], [3.61, 0.618, 17.565], [1.624, 2.073, 20.454], [10.375, 4.568, 22.217], [8.634, 7.322, 20.456], [10.41, 7.415, 17.111], [10.374, 3.192, 20.747], [10.375, 1.76, 22.274], [6.676, 5.857, 17.964], [10.363, 3.425, 18.509], [8.621, 4.82, 18.093], [3.375, 3.194, 20.747], [10.389, 8.736, 18.66], [3.382, 7.012, 22.268], [1.901, 4.977, 14.873], [10.382, -0.68, 22.226], [10.364, 2.137, 16.93], [3.427, 5.896, 18.05], [3.376, 1.762, 22.274], [3.381, 8.445, 20.743], [8.634, -0.654, 20.269], [5.129, 4.597, 20.261], [10.387, 5.966, 18.555], [1.626, 0.609, 21.846], [3.383, -0.679, 22.21], [5.855, 1.106, 12.515], [6.909, 7.302, 14.922], [6.989, 8.702, 18.635], [6.935, 2.156, 16.802], [6.878, 3.194, 20.748], [8.625, 2.069, 20.454], [1.625, 5.859, 21.845], [3.343, 3.418, 18.634], [1.483, 8.66, 16.624], [8.626, 4.597, 20.265], [1.697, 4.785, 18.156], [5.228, 8.438, 16.756], [6.712, 0.657, 18.093], [1.624, -0.65, 20.265], [3.326, 8.81, 18.663], [6.885, 8.445, 20.743], [7.056, 7.523, 16.868], [3.385, 7.545, 17.097], [5.161, 3.577, 16.446], [1.354, 0.251, 14.505], [3.8, 5.852, 15.07], [5.102, 8.993, 13.793], [8.533, 1.538, 9.745], [2.57, 1.875, 12.96], [8.806, 4.916, 15.012], [5.579, 1.236, 15.538], [5.064, 0.331, 13.992], [4.057, 1.876, 10.799], [3.6, 7.52, 14.133], [4.819, 4.4, 14.759], [3.27, 0.701, 14.372]]}, "run_times": ["melt and quench of 2 cells with the learned potential PET-MAD, 64 runs (158 atoms): 2,067 to 6,569 s each on 4 vCPUs (AMD EPYC, Intel Xeon).", "r²SCAN relaxation, 126 runs (158 atoms): 96 to 869 s each on 16 vCPUs (AMD EPYC, Intel Xeon).", "HSE06 single point, 4 runs (158 atoms): 362 to 880 s each on 16 vCPUs (AMD EPYC, Intel Xeon)."]}